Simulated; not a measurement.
{"material": "amorphous SiO₂/largely crystalline HfO₂ with an oxide layer of 50% Al and 50% Ca", "family": "dipole layers between amorphous silica and largely crystalline hafnia", "design": {"dopant": "Ca", "codopant": "Al", "share": 50}, "added_cations_1e14_per_cm2": {"Al": 3.63, "Ca": 3.63}, "method": "Learned potentials made this structure. NEP89 quenched the two films, and PET-MAD relaxed them, and then, with every mass set to 25 u, melted the middle of the stack at 5000 K, held it at 3200 K for 4.5 ps, cooled it to 1400 K in 9 ps and then to 100 K, and relaxed it. r²SCAN at 500 eV (PAW, Γ point, dipole correction) then relaxed it for up to 12 steps, towards 0.12 eV/Å. Atoms tagged 0 stayed where the potentials put them, and those tagged 2 moved as one body. The undoped stacks' and crystalline oxides' values were calculated beforehand in the DFT code, with the same PAW files. A threshold shift is the vacuum step of a blank, which is the same stack with a layer of HfO₂, less this stack's.", "check_against_measurements": "This method missed its check: for six elements, differences between mean shifts were 0.32 V off, where 0.25 was allowed and predicting no change gives 0.44. That supports a large change's direction, and not its size. The other quantities are unchecked. Measured with Al alone, in other stacks: +40 mV for each 10¹⁴/cm² (Suarez-Segovia et al., IEEE Electron Device Letters), and +0.12 V for 0.56 nm of its oxide (Zheng et al., IEEE Transactions on Electron Devices, 2022). No measured shift was compared for Ca.", "limits": "There is no silicon channel, gate metal or fixed charge, and the layer was put at the interface by hand. The potentials have no explicit long-range electrostatics. PET-MAD's energies favour large dipoles more than r²SCAN's do, so it probably exaggerates differences between layers. The slab's free faces can set its gap. The melt's height is fixed by an assumed volume for each oxide, which the added thickness mostly repeats.", "note": "This is one small glass. Its step scatters from glass to glass by 0.6 to 1.2 V, depending on the layer, so only the mean of many is a prediction. A state's shares are as the DFT code divides it among the atoms, and another division would give other shares.", "zero_of_the_shifts": "The blank only adds HfO₂ to HfO₂, which should shift nothing, yet its vacuum step lies 0.26 ± 0.05 V from that of the stack with no layer, for an unknown cause. So the zero of these shifts is unsure by about that much, and those from the blank were mostly more negative than the measured ones.", "threshold_shift_of_all_cells_V": {"mean": -0.407, "standard_error": 0.08, "cells": 128, "mean_from_the_stack_with_no_layer": -0.143}, "r2SCAN": {"vacuum_step_hafnia_less_silica_eV": -0.744, "slab_gap_eV": 4.417, "highest_filled_state_shares": {"O": 0.95, "Si": 0.0, "Hf": 0.05, "Ca": 0.0, "Al": 0.0}, "lowest_empty_state_shares": {"O": 0.63, "Si": 0.13, "Hf": 0.12, "Ca": 0.09, "Al": 0.03}, "threshold_shift_V": -0.801, "largest_force_left_eV_per_angstrom": 0.077, "dopants": {"Al": {"effective_coordination_number": 4.19, "oxygen_bond_angstrom": 1.795, "share_of_its_oxygens_on_Si": 0.29, "share_of_its_oxygens_on_Hf": 0.71}, "Ca": {"effective_coordination_number": 4.54, "oxygen_bond_angstrom": 2.35, "share_of_its_oxygens_on_Si": 0.83, "share_of_its_oxygens_on_Hf": 0.44}}, "Si_O_Si_bridges": 38, "oxygens_on_one_Si": 20, "O_O_bonds": 0}, "structure_from_the_learned_potentials": {"cell_angstrom": [10.5, 10.5, 29.0], "elements": "O Si Si Si O O O Si O O O O O O O Si O O Si Si O O Si O O Si O O Si O Si O Si O Si O O O Si O O O O O Si Si O O O Si O O O O Si O O Si O O O O O Si O Si O Si Si Si O O O O O Hf O Hf O O Hf Hf Hf Hf Hf O O O Hf O O O O Hf O Hf O O O O O O O O O O O O O Hf O Hf Hf O Hf Hf O O O O Hf Hf O O O Hf O O Hf O Hf Hf Hf O O O Hf O O O O Hf O O Ca O Ca Al O O O Al O O O Ca O O Ca O Al Al", "tags": "111010100110101011000100100011101000011111101111011010101000010100111010111121111111212121222221221212221222122122211111211122211122221122122121111111111111111111", "positions_angstrom": [[9.469, 5.682, 10.605], [7.087, 9.056, 10.726], [2.905, 5.459, 11.168], [6.634, 8.382, 7.694], [5.18, 1.092, 13.204], [3.826, 2.789, 9.009], [0.388, 10.237, 12.178], [9.465, 2.589, 8.462], [0.504, 2.255, 7.998], [8.462, 9.87, 11.058], [5.288, 3.44, 11.135], [0.215, 10.23, 7.956], [8.95, 6.06, 13.099], [9.564, 5.928, 6.275], [5.761, 9.671, 11.476], [0.152, 10.073, 6.32], [3.19, 2.883, 14.586], [6.988, 5.157, 11.584], [8.408, 1.641, 6.025], [4.251, 2.934, 7.47], [5.741, 6.997, 7.696], [3.089, 9.958, 12.121], [5.97, 5.375, 7.617], [7.142, 5.053, 6.553], [7.498, 7.555, 11.26], [5.689, 0.572, 6.287], [8.088, 7.968, 7.151], [10.138, 7.206, 8.585], [1.778, 0.407, 11.784], [2.877, 5.881, 12.714], [5.801, 4.861, 10.55], [8.391, 1.663, 7.66], [3.92, 2.798, 10.573], [6.766, 9.087, 9.137], [2.854, 0.858, 6.333], [1.548, 0.157, 5.661], [4.211, 0.313, 5.617], [1.485, 0.903, 10.217], [0.098, 6.752, 10.071], [6.859, 2.234, 18.172], [4.397, 5.76, 10.527], [9.28, 8.672, 13.346], [4.051, 1.26, 10.923], [4.683, 4.481, 7.17], [9.688, 9.214, 11.921], [5.028, 8.585, 14.995], [9.853, 4.838, 17.366], [9.463, 2.472, 10.053], [3.076, 2.492, 6.408], [6.368, 4.814, 15.841], [0.001, 8.004, 11.099], [6.43, 4.784, 9.053], [1.596, 6.068, 10.335], [9.149, 4.119, 8.066], [8.274, 6.137, 11.665], [2.651, 0.53, 7.943], [5.109, 7.438, 13.848], [9.586, 7.378, 7.052], [9.504, 0.503, 5.627], [8.792, 3.213, 5.627], [6.974, 1.133, 5.437], [0.477, 3.497, 14.009], [6.045, 9.573, 6.782], [4.592, 0.176, 12.005], [5.433, 1.809, 7.324], [8.686, 4.574, 6.572], [1.761, 1.676, 12.824], [9.785, 9.569, 16.174], [1.642, 2.42, 14.375], [1.196, 0.878, 8.577], [8.87, 8.222, 16.327], [10.424, 8.464, 6.154], [10.496, 7.337, 18.167], [5.517, 1.27, 16.031], [3.213, 2.489, 17.92], [10.227, 9.072, 19.404], [10.174, 1.298, 21.748], [3.106, 3.977, 19.386], [4.815, 7.913, 19.78], [8.518, 7.932, 19.849], [4.95, 1.272, 18.162], [8.649, 6.53, 17.695], [2.491, 8.762, 16.122], [6.738, 9.015, 19.351], [6.674, 5.077, 23.137], [2.774, 7.907, 17.979], [4.925, 9.029, 23.501], [4.894, 2.639, 19.83], [4.925, 7.661, 22.031], [1.2, 5.156, 19.625], [3.169, 3.826, 21.551], [6.673, 6.545, 21.742], [10.177, 3.826, 21.554], [10.173, 5.075, 23.139], [3.172, 1.297, 21.745], [10.077, 3.988, 19.262], [4.921, 3.78, 23.501], [1.426, 9.026, 23.503], [1.393, 10.474, 19.583], [10.173, 6.545, 21.746], [9.923, 2.193, 17.999], [1.426, 3.779, 23.513], [1.423, 0.968, 23.563], [8.423, 0.972, 23.562], [8.495, 10.371, 19.33], [8.42, 6.224, 23.56], [6.681, 3.824, 21.553], [4.925, 0.97, 23.555], [2.994, 5.506, 18.039], [4.924, 2.411, 22.03], [6.681, 9.074, 21.548], [1.437, 1.325, 17.98], [1.423, 7.66, 22.028], [1.422, 6.222, 23.56], [8.424, 7.662, 22.029], [5.105, 2.5, 14.573], [8.452, 2.722, 20.0], [3.072, 10.444, 17.575], [7.579, 5.886, 15.892], [1.496, 7.912, 20.004], [10.174, 10.322, 23.134], [3.112, 9.352, 19.456], [4.854, 10.431, 19.629], [4.725, 7.764, 16.378], [3.175, 6.546, 21.746], [6.676, 10.326, 23.132], [10.176, 9.075, 21.547], [8.24, 5.154, 19.255], [6.571, 3.975, 19.399], [6.403, 10.137, 17.699], [1.423, 2.413, 22.037], [8.426, 2.415, 22.035], [3.173, 10.322, 23.132], [8.429, 3.78, 23.512], [3.764, 9.587, 14.874], [1.376, 2.661, 19.686], [3.172, 5.074, 23.137], [6.677, 1.296, 21.743], [6.908, 3.404, 15.209], [4.925, 6.222, 23.563], [8.427, 9.029, 23.504], [4.765, 6.609, 18.159], [3.173, 9.074, 21.546], [8.683, 0.304, 15.888], [7.666, 7.536, 14.331], [0.639, 9.118, 15.316], [9.549, 3.117, 15.832], [6.917, 0.064, 16.092], [2.684, 3.791, 11.087], [4.99, 4.949, 14.874], [4.935, 5.171, 19.68], [1.589, 6.618, 18.681], [0.082, 10.045, 17.546], [5.84, 4.781, 17.399], [1.152, 1.72, 15.787], [0.466, 7.14, 13.866], [6.441, 9.355, 14.94], [2.475, 7.018, 15.069], [0.196, 3.287, 11.602], [6.742, 7.336, 18.175], [8.413, 1.501, 18.727], [3.839, 6.225, 14.197]]}, "structure_after_r2SCAN": {"cell_angstrom": [10.5, 10.5, 29.0], "elements": "O Si Si Si O O O Si O O O O O O O Si O O Si Si O O Si O O Si O O Si O Si O Si O Si O O O Si O O O O O Si Si O O O Si O O O O Si O O Si O O O O O Si O Si O Si Si Si O O O O O Hf O Hf O O Hf Hf Hf Hf Hf O O O Hf O O O O Hf O Hf O O O O O O O O O O O O O Hf O Hf Hf O Hf Hf O O O O Hf Hf O O O Hf O O Hf O Hf Hf Hf O O O Hf O O O O Hf O O Ca O Ca Al O O O Al O O O Ca O O Ca O Al Al", "tags": "111010100110101011000100100011101000011111101111011010101000010100111010111121111111212121222221221212221222122122211111211122211122221122122121111111111111111111", "positions_angstrom": [[9.312, 5.606, 10.512], [6.999, 8.984, 10.724], [2.764, 5.294, 11.089], [6.634, 8.382, 7.694], [4.956, 1.0, 13.106], [3.826, 2.789, 9.009], [0.266, 10.099, 12.155], [9.465, 2.589, 8.462], [0.504, 2.255, 7.998], [8.366, 9.798, 11.056], [5.216, 3.344, 11.133], [0.215, 10.23, 7.956], [8.81, 5.927, 13.031], [9.564, 5.928, 6.275], [5.648, 9.534, 11.46], [0.152, 10.073, 6.32], [2.904, 2.789, 14.588], [6.838, 5.094, 11.583], [8.408, 1.641, 6.025], [4.251, 2.934, 7.47], [5.741, 6.997, 7.696], [2.952, 9.863, 11.998], [5.97, 5.375, 7.617], [7.142, 5.053, 6.553], [7.384, 7.466, 11.21], [5.689, 0.572, 6.287], [8.088, 7.968, 7.151], [10.138, 7.206, 8.585], [1.628, 0.304, 11.754], [2.634, 5.71, 12.621], [5.694, 4.77, 10.517], [8.391, 1.663, 7.66], [3.869, 2.67, 10.562], [6.766, 9.087, 9.137], [2.854, 0.858, 6.333], [1.548, 0.157, 5.661], [4.211, 0.313, 5.617], [1.399, 0.855, 10.208], [-0.009, 6.649, 10.054], [6.489, 2.02, 17.981], [4.258, 5.617, 10.462], [9.051, 8.56, 13.309], [4.041, 1.112, 10.758], [4.683, 4.481, 7.17], [9.555, 9.095, 11.919], [4.705, 8.441, 14.822], [9.439, 4.618, 17.199], [9.414, 2.442, 10.039], [3.076, 2.492, 6.408], [6.086, 4.65, 15.681], [-0.118, 7.85, 11.145], [6.43, 4.784, 9.053], [1.453, 5.891, 10.259], [9.149, 4.119, 8.066], [8.145, 6.04, 11.599], [2.651, 0.53, 7.943], [4.804, 7.274, 13.7], [9.586, 7.378, 7.052], [9.504, 0.503, 5.627], [8.792, 3.213, 5.627], [6.974, 1.133, 5.437], [0.22, 3.341, 13.938], [6.045, 9.573, 6.782], [4.455, 0.048, 11.905], [5.433, 1.809, 7.324], [8.686, 4.574, 6.572], [1.608, 1.566, 12.787], [9.436, 9.392, 15.994], [1.387, 2.279, 14.332], [1.196, 0.878, 8.577], [8.502, 8.068, 16.173], [10.424, 8.464, 6.154], [10.133, 7.127, 17.955], [5.171, 1.111, 15.873], [2.829, 2.282, 17.754], [9.852, 8.86, 19.202], [9.776, 1.085, 21.539], [2.724, 3.779, 19.186], [4.427, 7.701, 19.582], [8.146, 7.711, 19.616], [4.568, 1.063, 17.983], [8.277, 6.338, 17.555], [2.185, 8.622, 15.975], [6.356, 8.817, 19.147], [6.276, 4.864, 22.928], [2.415, 7.695, 17.792], [4.528, 8.816, 23.292], [4.52, 2.433, 19.626], [4.528, 7.448, 21.822], [0.825, 4.944, 19.41], [2.772, 3.613, 21.342], [6.276, 6.332, 21.533], [9.78, 3.613, 21.345], [9.776, 4.862, 22.93], [2.774, 1.084, 21.536], [9.693, 3.774, 19.083], [4.523, 3.566, 23.292], [1.029, 8.812, 23.294], [1.026, 10.257, 19.408], [9.775, 6.332, 21.537], [9.548, 1.986, 17.814], [1.028, 3.566, 23.304], [1.025, 0.755, 23.354], [8.026, 0.759, 23.353], [8.114, 10.161, 19.123], [8.023, 6.01, 23.351], [6.283, 3.611, 21.344], [4.527, 0.757, 23.346], [2.618, 5.297, 17.824], [4.527, 2.198, 21.821], [6.284, 8.861, 21.339], [1.054, 1.123, 17.828], [1.026, 7.447, 21.819], [1.025, 6.009, 23.352], [8.027, 7.449, 21.82], [4.815, 2.392, 14.465], [8.065, 2.506, 19.795], [2.716, 10.24, 17.397], [7.261, 5.744, 15.718], [1.117, 7.689, 19.794], [9.776, 10.109, 22.925], [2.74, 9.135, 19.274], [4.488, 10.215, 19.44], [4.392, 7.644, 16.218], [2.778, 6.333, 21.537], [6.278, 10.112, 22.924], [9.778, 8.862, 21.338], [7.862, 4.952, 19.097], [6.199, 3.763, 19.204], [6.033, 9.934, 17.498], [1.025, 2.2, 21.828], [8.028, 2.202, 21.826], [2.775, 10.109, 22.924], [8.031, 3.567, 23.303], [3.437, 9.433, 14.688], [0.981, 2.452, 19.508], [2.775, 4.861, 22.928], [6.28, 1.083, 21.534], [6.648, 3.24, 15.07], [4.528, 6.009, 23.354], [8.03, 8.816, 23.295], [4.391, 6.408, 17.974], [2.775, 8.861, 21.337], [8.346, 0.142, 15.703], [7.376, 7.396, 14.185], [0.325, 8.937, 15.19], [9.182, 2.916, 15.66], [6.575, -0.094, 15.915], [2.594, 3.621, 11.058], [4.724, 4.787, 14.712], [4.55, 4.962, 19.472], [1.214, 6.403, 18.463], [-0.291, 9.864, 17.378], [5.522, 4.586, 17.216], [0.839, 1.51, 15.667], [0.225, 6.974, 13.783], [6.115, 9.214, 14.743], [2.182, 6.841, 14.952], [0.101, 3.226, 11.614], [6.352, 7.132, 17.99], [8.037, 1.291, 18.524], [3.554, 6.068, 14.103]]}, "run_times": ["melt and quench of 2 cells with the learned potential PET-MAD, 64 runs (162 atoms): 1,917 to 4,628 s each on 4 vCPUs (AMD EPYC, Intel Xeon).", "r²SCAN relaxation, 128 runs (162 atoms): 103 to 1,247 s each on 16 vCPUs (AMD EPYC, Intel Xeon).", "HSE06 single point, 4 runs (162 atoms): 404 to 486 s each on 16 vCPUs (AMD EPYC)."]}